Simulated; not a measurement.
{"material": "Cu on ZnS(110)", "family": "semiconductors under one contact", "design": {"semiconductor": "ZnS", "face": "(110)", "contact": "Cu"}, "name": "Cu on ZnS(110)", "semiconductor": "ZnS", "semiconductor_face": "(110)", "contact": "Cu", "contact_structure": "fcc", "contact_space_group": "Fm-3m", "spin": "none, so any magnetic order is left out", "terminating_element": null, "segregated_element": null, "method": "Periodic cells of alternating semiconductor and contact, each with two interfaces and its own orientation of the contact, which takes the strain. The learned potential PET-MAD chose each cell's endings and arrangement. Our DFT code then relaxed all but the semiconductor's middle in r²SCAN (PAW, 480 eV). A barrier joins r²SCAN's Fermi level to the bulk's HSE06 band edges through the electrostatic potential in that middle, with spin–orbit coupling in the valence edge. It and the interface energy are means of the cell's two interfaces. The interface energy is against the bulk semiconductor and the strained contact, whose strain energy is the learned potential's, at the chemical potentials given, which are in the middle of any range that is left free, and against the pure element for any added atoms. That with no reservoir has each cell at the potentials that favour it least, of those that the two crystals allow. A relaxation has settled once its forces are under 0.12 eV/Å and the next step promises under 0.03 eV, or once they are under 0.35 eV/Å and two steps have gained under 0.03 eV.", "check_against_measurements": {"summary": "The calculated electron barriers were compared with 84 published values, for cleanly laid metals and a few silicides on 16 semiconductors, and their difference between two semiconductors under one contact was 0.42 eV off (root mean square), or 0.38 eV without two partly finished cases. Diamond, SiC, GaN and ZnO were then set aside, as their barriers had been 0.6 to 1.2 eV off in separate checks of changing the contact, and on the other eleven it was 0.30 eV off, against 0.58 eV for predicting none, with barriers that were 0.16 eV too low on average, and nearly 0.4 eV on ZnS, ZnTe and CdTe. The difference between two contacts on one III–V crystal was worse than predicting none, and so was that between two nitrides or other such compounds on Si or Ge. On Ge, counting a later comparison, six of the seven contacts that were calculated under 0.35 eV measure 0.49 to 0.60. The ordered alloys, InAs, GaSb, AlSb, AlP, BP, BAs, BeTe, CdSe, the polar faces of CdS, compound contacts on any of these but Si and Ge, hole barriers, interface energies and the effect of changing the face are unchecked.", "properties": {"electron barrier": {"bar": "missed, with an error in a change of 0.42 eV, against a bar of 0.40 and 1.50 for predicting no change, once two partly finished cases are counted", "least_change_taken_as_resolved": "0.45 eV"}}, "failed": {"a barrier's change between two contacts on one III–V crystal": "an error in a change of 0.22 eV, against a bar of 0.40 and 0.17 for predicting no change", "a barrier's change between two nitrides or other such compounds on Si or Ge": "an error in a change of 0.36 eV, against a bar of 0.40 and 0.26 for predicting no change"}}, "notes": ["every interface is clean and at 0 K; the search lets the outer 3 to 4 Å of each crystal mix, which for a reactive metal can take up most or all of the contact, as that may be only 11 Å thick", "the search is short and can miss the lowest arrangement, and the barriers have no image lowering or band bending", "the k-mesh is shifted to leave out the zone's centre, so states at a band's very edge aren't sampled; a negative barrier means that the Fermi level lies in the band, and its size is rough", "VASP supplied the band edges' small steps from the k-mesh to the true extrema, and the spin–orbit shift"], "caution": "Some of these results are doubtful; see the notes after them.", "electron_barrier_eV": 1.53, "hole_barrier_eV": 1.83, "hse06_band_gap_eV": 3.36, "interface_energy_J_per_m2": 1.2, "interface_energy_with_no_reservoir_J_per_m2": 1.69, "values_are": "means over the cells", "cells_without_a_result": 0, "barrier_standard_error_eV": 0.07, "barrier_standard_error_is": "from the 0.14 eV by which such a contact's cells usually scatter", "chemical_potentials_against_the_elements_eV": {"Zn": -0.98, "S": -0.98, "Cu": 0.0}, "cells": [{"contact_face": "(110)", "contact_strains_percent": [0.4, 0.4], "area_angstrom2": 82.1, "formula": "Cu87S52Zn44", "electron_barrier_eV": 1.6, "hole_barrier_eV": 1.76, "interface_energy_J_per_m2": 1.21, "rough_electron_barriers_at_the_semiconductors_upper_and_lower_faces_from_the_field_in_its_middle_eV": [1.7, 1.49], "k_mesh": [4, 4, 1], "largest_force_eV_per_angstrom": 0.037, "relaxation_settled": true, "thickest_mixed_layer_angstrom": 0.8, "contact_atoms": 87, "contact_atoms_over_3.6_angstrom_from_the_semiconductors": 49, "structure_from_the_learned_potential": {"lattice_angstrom": [[7.62, 0.0, 0.0], [0.0, 10.776, 0.0], [2.083, 1.016, 35.263]], "species": ["Cu", "Cu", "Cu", "Cu", "Cu", "Cu", "Cu", "Cu", "Cu", "Cu", "Cu", "Cu", "Cu", "Cu", "Cu", "Cu", "Cu", "Cu", "Cu", "Cu", "Cu", "S", "Cu", "Cu", "S", "S", "Cu", "S", "S", "S", "S", "Zn", "S", "Zn", "Zn", "Zn", "Zn", "Zn", "Zn", "S", "Zn", "S", "S", "S", "S", "S", "S", "S", "Zn", "Zn", "Zn", "Zn", "S", "S", "S", "S", "Zn", "Zn", "Zn", "Zn", "S", "S", "S", "S", "Zn", "Zn", "Zn", "Zn", "S", "S", "S", "S", "Zn", "Zn", "Zn", "Zn", "S", "S", "S", "S", "Zn", "Zn", "Zn", "Zn", "S", "S", "S", "S", "Zn", "Zn", "Zn", "Zn", "S", "S", "S", "S", "Zn", "Zn", "Zn", "Zn", "S", "S", "S", "S", "Zn", "Zn", "Zn", "Zn", "Zn", "Zn", "Zn", "Zn", "S", "S", "S", "S", "S", "S", "Cu", "Cu", "S", "S", "Cu", "Cu", "Cu", "Cu", "Cu", "Cu", "Cu", "Cu", "Cu", "Cu", "Cu", "Cu", "Cu", "Cu", "Cu", "Cu", "Cu", "Cu", "Cu", "Cu", "Cu", "Cu", "Cu", "Cu", "Cu", "Cu", "Cu", "Cu", "Cu", "Cu", "Cu", "Cu", "Cu", "Cu", "Cu", "Cu", "Cu", "Cu", "Cu", "Cu", "Cu", "Cu", "Cu", "Cu", "Cu", "Cu", "Cu", "Cu", "Cu", "Cu", "Cu", "Cu", "Cu", "Cu", "Cu", "Cu", "Cu", "Cu", "Cu", "Cu", "Cu"], "cartesian_positions_angstrom": [[2.425, 4.327, -14.36], [7.482, 0.74, -14.352], [7.497, 4.325, -14.347], [4.937, 4.336, -14.32], [2.42, 0.746, -14.32], [7.501, 7.844, -14.299], [4.986, 0.769, -14.275], [4.987, 7.825, -14.233], [2.405, 7.832, -14.242], [3.713, 9.68, -13.185], [1.172, 9.687, -13.134], [1.115, 2.491, -13.122], [6.233, 9.672, -13.102], [3.677, 2.517, -13.055], [1.156, 6.062, -13.015], [6.25, 6.049, -12.992], [6.221, 2.603, -12.953], [3.682, 6.151, -12.933], [7.489, 0.722, -11.907], [2.416, 0.681, -11.816], [4.992, 0.73, -11.78], [0.091, 4.322, -11.819], [2.122, 7.912, -11.631], [5.296, 7.898, -11.621], [3.965, 4.29, -11.649], [7.564, 9.268, -11.252], [2.154, 3.106, -10.993], [3.724, 9.523, -10.979], [5.679, 6.745, -9.659], [1.919, 6.731, -9.657], [5.754, 1.428, -9.62], [7.603, 5.455, -9.64], [1.887, 1.421, -9.491], [3.807, 5.394, -9.525], [7.581, 10.775, -9.37], [3.867, 0.194, -9.134], [1.913, 8.022, -7.706], [5.716, 8.032, -7.702], [5.732, 2.75, -7.659], [7.607, 4.113, -7.702], [1.875, 2.786, -7.56], [3.812, 4.054, -7.636], [0.009, 9.381, -7.574], [3.813, 9.39, -7.503], [5.717, 6.741, -5.736], [5.724, 1.373, -5.751], [1.906, 6.735, -5.737], [1.896, 1.359, -5.721], [-0.007, -0.002, -5.702], [-0.003, 5.394, -5.728], [3.818, 0.027, -5.665], [3.815, 5.398, -5.714], [0.0, 9.429, -3.81], [0.0, 4.041, -3.81], [3.81, 9.429, -3.81], [3.81, 4.041, -3.81], [1.905, 2.694, -3.81], [1.905, 8.082, -3.81], [5.715, 2.694, -3.81], [5.715, 8.082, -3.81], [1.905, 1.347, -1.905], [1.905, 6.735, -1.905], [5.715, 1.347, -1.905], [5.715, 6.735, -1.905], [3.81, 5.388, -1.905], [3.81, 0.0, -1.905], [7.62, 5.388, -1.905], [7.62, 0.0, -1.905], [3.81, 4.041, 0.0], [3.81, 9.429, 0.0], [0.0, 4.041, 0.0], [0.0, 9.429, 0.0], [5.715, 8.082, 0.0], [5.715, 2.694, 0.0], [1.905, 8.082, 0.0], [1.905, 2.694, 0.0], [5.715, 6.735, 1.905], [5.715, 1.347, 1.905], [1.905, 6.735, 1.905], [1.905, 1.347, 1.905], [0.0, 0.0, 1.905], [0.0, 5.388, 1.905], [3.81, 0.0, 1.905], [3.81, 5.388, 1.905], [0.0, 9.429, 3.81], [0.0, 4.041, 3.81], [3.81, 9.429, 3.81], [3.81, 4.041, 3.81], [1.905, 2.694, 3.81], [1.905, 8.082, 3.81], [5.715, 2.694, 3.81], [5.715, 8.082, 3.81], [1.906, 1.338, 5.706], [1.904, 6.763, 5.762], [5.712, 1.357, 5.731], [5.716, 6.756, 5.74], [3.811, 5.409, 5.709], [3.818, 0.002, 5.698], [0.0, 5.407, 5.707], [-0.009, 0.006, 5.697], [3.811, 9.422, 7.588], [7.611, 9.44, 7.594], [7.624, 4.019, 7.591], [3.808, 4.035, 7.603], [1.912, 2.713, 7.58], [5.712, 2.684, 7.666], [5.717, 8.066, 7.707], [1.894, 8.09, 7.725], [3.895, 10.804, 9.408], [7.554, 10.835, 9.414], [0.024, 5.429, 9.4], [3.788, 5.454, 9.413], [1.924, 1.39, 9.535], [5.725, 6.681, 9.575], [5.706, 1.455, 9.67], [1.895, 6.794, 9.674], [7.452, 9.193, 11.161], [4.022, 9.165, 11.164], [3.28, 2.208, 11.362], [0.781, 2.24, 11.38], [0.086, 4.32, 11.463], [3.695, 4.376, 11.498], [5.772, 7.331, 11.85], [0.751, 7.176, 11.951], [3.186, 7.158, 11.997], [5.71, 3.359, 12.034], [5.762, 10.774, 12.088], [0.739, 10.797, 12.337], [3.179, 10.793, 12.342], [1.965, 5.231, 13.129], [7.034, 5.405, 13.305], [4.54, 5.408, 13.314], [7.03, 1.753, 13.452], [1.968, 8.892, 13.448], [7.056, 8.889, 13.445], [4.506, 8.894, 13.448], [4.523, 1.728, 13.477], [1.973, 1.758, 13.521], [0.728, 7.058, 14.563], [3.214, 7.064, 14.577], [5.783, 7.104, 14.58], [5.786, 10.707, 14.669], [5.778, 3.57, 14.64], [0.7, 3.565, 14.667], [3.243, 3.568, 14.657], [0.704, 10.719, 14.761], [3.235, 10.712, 14.767], [1.966, 5.324, 15.855], [1.968, 1.774, 15.972], [1.965, 8.882, 15.918], [7.043, 5.346, 15.878], [7.046, 1.76, 15.94], [7.05, 8.88, 15.898], [4.519, 5.35, 15.875], [4.513, 1.756, 15.94], [4.514, 8.882, 15.899], [0.686, 3.557, 17.197], [0.695, 10.707, 17.214], [0.698, 7.108, 17.147], [5.778, 3.552, 17.178], [5.78, 10.706, 17.171], [5.779, 7.119, 17.167], [3.246, 3.558, 17.169], [3.232, 10.704, 17.209], [3.234, 7.111, 17.142], [7.045, 1.739, 18.456], [7.044, 8.902, 18.432], [7.04, 5.345, 18.427], [4.509, 1.732, 18.432], [4.507, 8.906, 18.424], [4.511, 5.346, 18.407], [1.96, 1.745, 18.45], [1.961, 8.9, 18.437], [1.965, 5.339, 18.41], [5.776, 10.684, 19.685], [5.77, 7.143, 19.704], [5.775, 3.537, 19.687], [3.242, 10.694, 19.698], [3.238, 7.124, 19.68], [3.241, 3.552, 19.654], [0.676, 10.692, 19.715], [0.688, 7.114, 19.696], [0.686, 3.567, 19.716]]}, "structure_relaxed_in_r2scan": {"lattice_angstrom": [[7.62, 0.0, 0.0], [0.0, 10.776, 0.0], [2.071, 1.019, 35.276]], "species": ["Cu", "Cu", "Cu", "Cu", "Cu", "Cu", "Cu", "Cu", "Cu", "Cu", "Cu", "Cu", "Cu", "Cu", "Cu", "Cu", "Cu", "Cu", "Cu", "Cu", "Cu", "S", "Cu", "Cu", "S", "S", "Cu", "S", "S", "S", "S", "Zn", "S", "Zn", "Zn", "Zn", "Zn", "Zn", "Zn", "S", "Zn", "S", "S", "S", "S", "S", "S", "S", "Zn", "Zn", "Zn", "Zn", "S", "S", "S", "S", "Zn", "Zn", "Zn", "Zn", "S", "S", "S", "S", "Zn", "Zn", "Zn", "Zn", "S", "S", "S", "S", "Zn", "Zn", "Zn", "Zn", "S", "S", "S", "S", "Zn", "Zn", "Zn", "Zn", "S", "S", "S", "S", "Zn", "Zn", "Zn", "Zn", "S", "S", "S", "S", "Zn", "Zn", "Zn", "Zn", "S", "S", "S", "S", "Zn", "Zn", "Zn", "Zn", "Zn", "Zn", "Zn", "Zn", "S", "S", "S", "S", "S", "S", "Cu", "Cu", "S", "S", "Cu", "Cu", "Cu", "Cu", "Cu", "Cu", "Cu", "Cu", "Cu", "Cu", "Cu", "Cu", "Cu", "Cu", "Cu", "Cu", "Cu", "Cu", "Cu", "Cu", "Cu", "Cu", "Cu", "Cu", "Cu", "Cu", "Cu", "Cu", "Cu", "Cu", "Cu", "Cu", "Cu", "Cu", "Cu", "Cu", "Cu", "Cu", "Cu", "Cu", "Cu", "Cu", "Cu", "Cu", "Cu", "Cu", "Cu", "Cu", "Cu", "Cu", "Cu", "Cu", "Cu", "Cu", "Cu", "Cu", "Cu", "Cu", "Cu", "Cu", "Cu"], "cartesian_positions_angstrom": [[2.429, 4.321, -14.367], [7.493, 0.732, -14.366], [7.502, 4.317, -14.369], [4.955, 4.326, -14.346], [2.423, 0.742, -14.333], [7.507, 7.823, -14.279], [4.999, 0.772, -14.284], [4.987, 7.818, -14.243], [2.42, 7.818, -14.251], [3.721, 9.685, -13.168], [1.187, 9.674, -13.132], [1.139, 2.494, -13.144], [6.231, 9.672, -13.104], [3.692, 2.521, -13.052], [1.161, 6.038, -13.016], [6.245, 6.03, -13.001], [6.23, 2.598, -12.985], [3.693, 6.115, -12.952], [7.513, 0.726, -11.954], [2.42, 0.688, -11.826], [5.025, 0.742, -11.777], [0.066, 4.327, -11.826], [2.146, 7.899, -11.642], [5.287, 7.896, -11.633], [3.933, 4.287, -11.627], [7.561, 9.279, -11.249], [2.122, 3.081, -11.002], [3.718, 9.525, -10.977], [5.674, 6.752, -9.649], [1.911, 6.737, -9.647], [5.74, 1.414, -9.595], [7.597, 5.457, -9.653], [1.879, 1.422, -9.473], [3.801, 5.397, -9.528], [7.577, 10.782, -9.385], [3.85, 0.182, -9.135], [1.906, 8.026, -7.705], [5.715, 8.037, -7.702], [5.726, 2.753, -7.662], [7.601, 4.116, -7.694], [1.871, 2.792, -7.558], [3.807, 4.06, -7.624], [0.006, 9.388, -7.572], [3.808, 9.382, -7.489], [5.716, 6.741, -5.732], [5.722, 1.376, -5.748], [1.902, 6.734, -5.732], [1.894, 1.361, -5.718], [-0.009, 0.001, -5.704], [-0.006, 5.396, -5.725], [3.817, 0.03, -5.664], [3.814, 5.404, -5.709], [0.0, 9.429, -3.81], [0.0, 4.041, -3.81], [3.81, 9.429, -3.81], [3.81, 4.041, -3.81], [1.905, 2.694, -3.81], [1.905, 8.082, -3.81], [5.715, 2.694, -3.81], [5.715, 8.082, -3.81], [1.905, 1.347, -1.905], [1.905, 6.735, -1.905], [5.715, 1.347, -1.905], [5.715, 6.735, -1.905], [3.81, 5.388, -1.905], [3.81, 0.0, -1.905], [7.62, 5.388, -1.905], [7.62, 0.0, -1.905], [3.81, 4.041, 0.0], [3.81, 9.429, 0.0], [0.0, 4.041, 0.0], [0.0, 9.429, 0.0], [5.715, 8.082, 0.0], [5.715, 2.694, 0.0], [1.905, 8.082, 0.0], [1.905, 2.694, 0.0], [5.715, 6.735, 1.905], [5.715, 1.347, 1.905], [1.905, 6.735, 1.905], [1.905, 1.347, 1.905], [0.0, 0.0, 1.905], [0.0, 5.388, 1.905], [3.81, 0.0, 1.905], [3.81, 5.388, 1.905], [0.0, 9.429, 3.81], [0.0, 4.041, 3.81], [3.81, 9.429, 3.81], [3.81, 4.041, 3.81], [1.905, 2.694, 3.81], [1.905, 8.082, 3.81], [5.715, 2.694, 3.81], [5.715, 8.082, 3.81], [1.904, 1.342, 5.702], [1.9, 6.762, 5.757], [5.708, 1.361, 5.725], [5.714, 6.754, 5.732], [3.806, 5.416, 5.704], [3.813, 0.008, 5.696], [-0.002, 5.413, 5.702], [-0.011, 0.013, 5.693], [3.802, 9.415, 7.571], [7.606, 9.439, 7.58], [7.616, 4.031, 7.581], [3.8, 4.053, 7.597], [1.905, 2.726, 7.578], [5.701, 2.7, 7.656], [5.712, 8.069, 7.699], [1.885, 8.091, 7.728], [3.86, 10.813, 9.396], [7.564, 10.859, 9.401], [0.009, 5.416, 9.424], [3.775, 5.45, 9.44], [1.919, 1.409, 9.505], [5.714, 6.684, 9.558], [5.69, 1.448, 9.619], [1.877, 6.796, 9.679], [7.416, 9.216, 11.129], [4.035, 9.178, 11.133], [3.302, 2.184, 11.382], [0.809, 2.219, 11.401], [0.072, 4.284, 11.461], [3.672, 4.364, 11.507], [5.771, 7.335, 11.841], [0.762, 7.232, 11.959], [3.176, 7.204, 12.02], [5.696, 3.36, 12.044], [5.755, 10.761, 12.102], [0.738, 10.769, 12.338], [3.175, 10.767, 12.348], [1.967, 5.26, 13.142], [7.035, 5.412, 13.285], [4.543, 5.42, 13.3], [7.033, 1.736, 13.456], [1.965, 8.899, 13.481], [7.049, 8.876, 13.429], [4.506, 8.883, 13.435], [4.522, 1.711, 13.491], [1.976, 1.732, 13.538], [0.734, 7.052, 14.558], [3.206, 7.058, 14.581], [5.784, 7.103, 14.58], [5.785, 10.693, 14.677], [5.78, 3.566, 14.634], [0.702, 3.558, 14.638], [3.238, 3.56, 14.633], [0.695, 10.707, 14.761], [3.24, 10.696, 14.772], [1.964, 5.314, 15.856], [1.966, 1.772, 15.974], [1.964, 8.874, 15.937], [7.043, 5.331, 15.871], [7.044, 1.762, 15.946], [7.044, 8.875, 15.906], [4.515, 5.334, 15.872], [4.509, 1.759, 15.947], [4.517, 8.876, 15.907], [0.686, 3.552, 17.19], [0.694, 10.705, 17.225], [0.693, 7.105, 17.14], [5.773, 3.55, 17.18], [5.776, 10.705, 17.185], [5.778, 7.104, 17.168], [3.242, 3.554, 17.165], [3.232, 10.704, 17.22], [3.237, 7.107, 17.14], [7.04, 1.734, 18.455], [7.037, 8.897, 18.429], [7.043, 5.339, 18.419], [4.507, 1.727, 18.437], [4.509, 8.901, 18.422], [4.502, 5.341, 18.41], [1.958, 1.741, 18.452], [1.959, 8.897, 18.446], [1.963, 5.344, 18.406], [5.772, 10.682, 19.705], [5.767, 7.127, 19.702], [5.771, 3.538, 19.695], [3.238, 10.68, 19.708], [3.243, 7.119, 19.693], [3.237, 3.549, 19.653], [0.678, 10.681, 19.722], [0.678, 7.115, 19.701], [0.683, 3.557, 19.712]]}}, {"contact_face": "(100)", "contact_strains_percent": [6.5, 0.4], "area_angstrom2": 41.1, "formula": "Cu43S26Zn22", "electron_barrier_eV": 1.59, "hole_barrier_eV": 1.76, "interface_energy_J_per_m2": 1.07, "rough_electron_barriers_at_the_semiconductors_upper_and_lower_faces_from_the_field_in_its_middle_eV": [1.72, 1.47], "k_mesh": [6, 4, 1], "largest_force_eV_per_angstrom": 0.023, "relaxation_settled": true, "thickest_mixed_layer_angstrom": 0.4, "contact_atoms": 43, "contact_atoms_over_3.6_angstrom_from_the_semiconductors": 24, "structure_from_the_learned_potential": {"lattice_angstrom": [[0.0, 5.388, 0.0], [-7.62, 0.0, 0.0], [0.64, 0.091, 35.418]], "species": ["Cu", "Cu", "Cu", "Cu", "Cu", "Cu", "Cu", "Cu", "Cu", "Cu", "Cu", "S", "S", "S", "S", "Zn", "Zn", "Zn", "Zn", "S", "S", "S", "S", "Zn", "Zn", "S", "S", "Zn", "Zn", "S", "S", "Zn", "Zn", "S", "S", "Zn", "Zn", "S", "S", "Zn", "Zn", "S", "S", "Zn", "Zn", "S", "S", "Zn", "Zn", "S", "S", "Zn", "Zn", "Zn", "S", "Zn", "S", "S", "Cu", "Cu", "S", "Cu", "Cu", "Cu", "Cu", "Cu", "Cu", "Cu", "Cu", "Cu", "Cu", "Cu", "Cu", "Cu", "Cu", "Cu", "Cu", "Cu", "Cu", "Cu", "Cu", "Cu", "Cu", "Cu", "Cu", "Cu", "Cu", "Cu", "Cu", "Cu", "Cu"], "cartesian_positions_angstrom": [[-1.915, 1.901, -13.855], [-4.486, 1.877, -13.8], [-6.965, 1.878, -13.792], [-1.916, 4.476, -13.722], [-6.987, 4.508, -13.664], [-4.46, 4.51, -13.668], [-3.155, 0.664, -12.181], [-0.678, 0.656, -12.18], [-5.726, 0.558, -11.999], [-5.716, 3.03, -11.883], [-1.907, 2.679, -11.491], [-3.757, 4.058, -11.348], [-0.053, 4.057, -11.343], [-5.712, 1.403, -9.682], [-1.903, 1.396, -9.55], [-3.823, 5.457, -9.409], [-7.6, 5.459, -9.407], [-5.716, 2.698, -7.685], [-1.905, 2.717, -7.623], [-3.816, 4.04, -7.596], [-7.613, 4.041, -7.596], [-5.714, 1.366, -5.75], [-1.904, 1.353, -5.724], [-3.816, 0.013, -5.7], [0.007, 0.013, -5.699], [-3.81, 4.041, -3.81], [0.0, 4.041, -3.81], [-1.905, 2.694, -3.81], [-5.715, 2.694, -3.81], [-1.905, 1.347, -1.905], [-5.715, 1.347, -1.905], [0.0, 0.0, -1.905], [-3.81, 0.0, -1.905], [0.0, 4.041, 0.0], [-3.81, 4.041, 0.0], [-5.715, 2.694, 0.0], [-1.905, 2.694, 0.0], [-5.715, 1.347, 1.905], [-1.905, 1.347, 1.905], [-3.81, 0.0, 1.905], [0.0, 0.0, 1.905], [-3.81, 4.041, 3.81], [0.0, 4.041, 3.81], [-1.905, 2.694, 3.81], [-5.715, 2.694, 3.81], [-1.913, 1.351, 5.72], [-5.708, 1.351, 5.719], [-0.001, 0.017, 5.697], [-3.81, -0.005, 5.732], [-0.001, 4.011, 7.565], [-3.811, 4.058, 7.67], [-1.922, 2.696, 7.635], [-5.7, 2.696, 7.634], [0.0, 5.455, 9.338], [-5.703, 1.348, 9.526], [-3.81, 5.397, 9.568], [-1.917, 1.348, 9.527], [-0.002, 4.259, 11.367], [-6.311, 2.341, 11.414], [-1.311, 2.335, 11.419], [-3.814, 4.582, 11.824], [-0.004, 0.568, 13.011], [-5.095, 0.677, 13.079], [-2.53, 0.677, 13.081], [-2.553, 3.283, 13.281], [-5.074, 3.282, 13.282], [-7.623, 3.207, 13.346], [-1.297, 1.857, 14.849], [-6.331, 1.856, 14.848], [-3.812, 1.902, 14.908], [-1.268, 4.68, 14.92], [-6.361, 4.681, 14.918], [-3.812, 4.694, 14.948], [-0.004, 0.623, 16.609], [-5.09, 0.613, 16.62], [-2.537, 0.612, 16.625], [-0.005, 3.24, 16.541], [-5.092, 3.263, 16.564], [-2.536, 3.264, 16.573], [-6.362, 4.624, 18.24], [-3.816, 4.626, 18.248], [-1.265, 4.624, 18.253], [-6.349, 1.94, 18.315], [-3.821, 1.938, 18.316], [-1.272, 1.937, 18.316], [-5.087, 3.341, 19.969], [-2.557, 3.32, 19.956], [0.01, 3.319, 19.962], [-5.087, 0.531, 19.995], [-2.554, 0.55, 19.987], [0.007, 0.551, 19.993]]}, "structure_relaxed_in_r2scan": {"lattice_angstrom": [[0.0, 5.388, 0.0], [-7.62, 0.0, 0.0], [0.661, 0.086, 35.462]], "species": ["Cu", "Cu", "Cu", "Cu", "Cu", "Cu", "Cu", "Cu", "Cu", "Cu", "Cu", "S", "S", "S", "S", "Zn", "Zn", "Zn", "Zn", "S", "S", "S", "S", "Zn", "Zn", "S", "S", "Zn", "Zn", "S", "S", "Zn", "Zn", "S", "S", "Zn", "Zn", "S", "S", "Zn", "Zn", "S", "S", "Zn", "Zn", "S", "S", "Zn", "Zn", "S", "S", "Zn", "Zn", "Zn", "S", "Zn", "S", "S", "Cu", "Cu", "S", "Cu", "Cu", "Cu", "Cu", "Cu", "Cu", "Cu", "Cu", "Cu", "Cu", "Cu", "Cu", "Cu", "Cu", "Cu", "Cu", "Cu", "Cu", "Cu", "Cu", "Cu", "Cu", "Cu", "Cu", "Cu", "Cu", "Cu", "Cu", "Cu", "Cu"], "cartesian_positions_angstrom": [[-1.92, 1.9, -13.886], [-4.495, 1.876, -13.808], [-6.969, 1.884, -13.796], [-1.915, 4.475, -13.752], [-6.991, 4.496, -13.687], [-4.47, 4.496, -13.68], [-3.146, 0.65, -12.22], [-0.686, 0.637, -12.218], [-5.726, 0.547, -12.008], [-5.71, 3.016, -11.872], [-1.9, 2.683, -11.497], [-3.761, 4.074, -11.34], [-0.035, 4.071, -11.332], [-5.708, 1.403, -9.671], [-1.898, 1.406, -9.527], [-3.81, 5.465, -9.413], [-7.606, 5.468, -9.408], [-5.711, 2.702, -7.685], [-1.901, 2.724, -7.614], [-3.814, 4.048, -7.59], [-7.607, 4.047, -7.588], [-5.712, 1.366, -5.745], [-1.903, 1.35, -5.716], [-3.816, 0.015, -5.696], [0.01, 0.016, -5.695], [-3.81, 4.041, -3.81], [0.0, 4.041, -3.81], [-1.905, 2.694, -3.81], [-5.715, 2.694, -3.81], [-1.905, 1.347, -1.905], [-5.715, 1.347, -1.905], [0.0, 0.0, -1.905], [-3.81, 0.0, -1.905], [0.0, 4.041, 0.0], [-3.81, 4.041, 0.0], [-5.715, 2.694, 0.0], [-1.905, 2.694, 0.0], [-5.715, 1.347, 1.905], [-1.905, 1.347, 1.905], [-3.81, 0.0, 1.905], [0.0, 0.0, 1.905], [-3.81, 4.041, 3.81], [0.0, 4.041, 3.81], [-1.905, 2.694, 3.81], [-5.715, 2.694, 3.81], [-1.917, 1.352, 5.716], [-5.709, 1.352, 5.714], [-0.003, 0.021, 5.694], [-3.813, -0.005, 5.732], [-0.007, 4.013, 7.554], [-3.817, 4.06, 7.668], [-1.929, 2.701, 7.631], [-5.705, 2.701, 7.628], [-0.008, 5.452, 9.338], [-5.717, 1.362, 9.516], [-3.822, 5.41, 9.576], [-1.924, 1.358, 9.518], [-0.023, 4.249, 11.355], [-6.344, 2.275, 11.446], [-1.304, 2.278, 11.445], [-3.829, 4.601, 11.843], [-0.007, 0.556, 13.011], [-5.111, 0.667, 13.077], [-2.529, 0.663, 13.08], [-2.548, 3.3, 13.261], [-5.086, 3.286, 13.258], [-7.622, 3.214, 13.338], [-1.307, 1.861, 14.846], [-6.331, 1.86, 14.844], [-3.808, 1.904, 14.886], [-1.269, 4.677, 14.916], [-6.359, 4.68, 14.915], [-3.812, 4.688, 14.946], [-0.0, 0.623, 16.613], [-5.088, 0.612, 16.613], [-2.536, 0.602, 16.622], [-0.0, 3.238, 16.55], [-5.089, 3.261, 16.564], [-2.536, 3.268, 16.581], [-6.347, 4.618, 18.246], [-3.821, 4.623, 18.256], [-1.26, 4.619, 18.258], [-6.331, 1.94, 18.332], [-3.818, 1.938, 18.329], [-1.274, 1.938, 18.323], [-5.071, 3.333, 20.002], [-2.55, 3.32, 19.976], [0.018, 3.313, 19.971], [-5.073, 0.532, 20.025], [-2.546, 0.542, 20.003], [0.016, 0.548, 20.003]]}}, {"contact_face": "(111)", "contact_strains_percent": [0.4, -1.6], "area_angstrom2": 82.1, "formula": "Cu107S52Zn50", "electron_barrier_eV": 1.44, "hole_barrier_eV": 1.92, "interface_energy_J_per_m2": 1.29, "k_mesh": [4, 4, 1], "largest_force_eV_per_angstrom": 0.033, "relaxation_settled": true, "thickest_mixed_layer_angstrom": 0.2, "contact_atoms": 107, "contact_atoms_over_3.6_angstrom_from_the_semiconductors": 76, "structure_from_the_learned_potential": {"lattice_angstrom": [[-7.62, 0.0, 0.0], [-3.81, -10.776, 0.0], [-1.216, -2.211, 39.457]], "species": ["Cu", "Cu", "Cu", "Cu", "Cu", "Cu", "Cu", "Cu", "Cu", "Cu", "Cu", "Cu", "Cu", "Cu", "Cu", "Cu", "Cu", "Cu", "Cu", "Cu", "Cu", "Cu", "Cu", "Cu", "Cu", "Cu", "Cu", "Cu", "Cu", "Cu", "S", "S", "Zn", "Zn", "S", "Zn", "Cu", "S", "S", "Zn", "S", "S", "S", "Zn", "Zn", "Zn", "Zn", "Zn", "Zn", "Zn", "S", "S", "S", "S", "S", "S", "S", "S", "Zn", "Zn", "Zn", "Zn", "S", "S", "S", "S", "Zn", "Zn", "Zn", "Zn", "S", "S", "S", "S", "Zn", "Zn", "Zn", "Zn", "S", "S", "S", "S", "Zn", "Zn", "Zn", "Zn", "S", "S", "S", "S", "Zn", "Zn", "Zn", "Zn", "S", "S", "S", "S", "Zn", "Zn", "Zn", "Zn", "S", "S", "S", "S", "Zn", "Zn", "Zn", "Zn", "S", "S", "S", "S", "Zn", "Zn", "Zn", "Zn", "Zn", "Zn", "Zn", "S", "S", "S", "S", "Zn", "S", "Cu", "Zn", "Zn", "S", "Zn", "S", "S", "Cu", "Cu", "Cu", "Cu", "Cu", "Cu", "Cu", "Cu", "Cu", "Cu", "Cu", "Cu", "Cu", "Cu", "Cu", "Cu", "Cu", "Cu", "Cu", "Cu", "Cu", "Cu", "Cu", "Cu", "Cu", "Cu", "Cu", "Cu", "Cu", "Cu", "Cu", "Cu", "Cu", "Cu", "Cu", "Cu", "Cu", "Cu", "Cu", "Cu", "Cu", "Cu", "Cu", "Cu", "Cu", "Cu", "Cu", "Cu", "Cu", "Cu", "Cu", "Cu", "Cu", "Cu", "Cu", "Cu", "Cu", "Cu", "Cu", "Cu", "Cu", "Cu", "Cu", "Cu", "Cu", "Cu", "Cu", "Cu", "Cu", "Cu", "Cu", "Cu", "Cu", "Cu", "Cu"], "cartesian_positions_angstrom": [[-3.841, -7.999, -15.651], [-7.658, -1.538, -15.657], [-6.4, -7.991, -15.619], [-8.903, -7.989, -15.616], [-6.391, -3.704, -15.605], [-7.651, -5.847, -15.594], [-3.838, -3.693, -15.571], [-2.586, -1.528, -15.584], [-8.92, -3.701, -15.572], [-5.099, -1.529, -15.592], [-5.112, -10.208, -15.56], [-10.192, -10.208, -15.561], [-5.113, -5.867, -15.555], [-7.653, -10.162, -15.542], [-2.57, -5.863, -15.544], [-5.118, -8.712, -13.673], [-10.185, -8.706, -13.671], [-6.412, -2.214, -13.64], [-1.289, -2.207, -13.608], [-5.137, -4.349, -13.528], [-7.648, -4.381, -13.504], [-3.845, -2.264, -13.506], [-6.377, -6.531, -13.51], [-2.556, -4.348, -13.495], [-8.922, -6.526, -13.504], [-3.844, -6.5, -13.501], [-7.651, -8.688, -13.485], [-7.645, -0.037, -13.428], [-2.576, -0.034, -13.396], [-5.104, -0.03, -13.393], [-7.628, -1.418, -11.549], [-3.83, -1.072, -11.499], [-5.557, -2.813, -11.465], [-9.441, -8.198, -11.423], [-7.632, -6.591, -11.448], [-5.807, -8.176, -11.414], [-2.078, -2.611, -11.364], [-3.81, -6.872, -11.274], [-1.941, -3.987, -9.601], [-7.62, -0.038, -9.607], [-5.675, -4.021, -9.532], [-5.714, -9.456, -9.514], [-9.526, -9.457, -9.507], [-7.648, -5.26, -9.497], [-3.774, -5.376, -9.492], [-3.808, 0.031, -9.42], [-1.901, -2.717, -7.651], [-5.709, -8.068, -7.619], [-9.529, -8.069, -7.612], [-5.721, -2.681, -7.611], [-7.626, -1.344, -7.666], [-7.62, -6.714, -7.663], [-3.808, -6.726, -7.6], [-3.805, -1.364, -7.6], [-9.525, -9.428, -5.718], [-5.714, -9.425, -5.721], [-5.721, -4.039, -5.718], [-1.898, -4.036, -5.723], [-7.622, -5.397, -5.72], [-3.807, -5.377, -5.7], [-3.808, 0.006, -5.704], [-0.002, -0.009, -5.732], [-7.62, -6.735, -3.81], [-3.81, -6.735, -3.81], [-3.81, -1.347, -3.81], [-7.62, -1.347, -3.81], [-5.715, -2.694, -3.81], [-1.905, -2.694, -3.81], [-5.715, -8.082, -3.81], [-9.525, -8.082, -3.81], [-5.715, -4.041, -1.905], [-1.905, -4.041, -1.905], [-5.715, -9.429, -1.905], [-9.525, -9.429, -1.905], [-3.81, 0.0, -1.905], [0.0, 0.0, -1.905], [-3.81, -5.388, -1.905], [-7.62, -5.388, -1.905], [-3.81, -1.347, 0.0], [-7.62, -1.347, 0.0], [-3.81, -6.735, 0.0], [-7.62, -6.735, 0.0], [-5.715, -8.082, 0.0], [-9.525, -8.082, 0.0], [-1.905, -2.694, 0.0], [-5.715, -2.694, 0.0], [-5.715, -9.429, 1.905], [-9.525, -9.429, 1.905], [-1.905, -4.041, 1.905], [-5.715, -4.041, 1.905], [-3.81, -5.388, 1.905], [-7.62, -5.388, 1.905], [0.0, 0.0, 1.905], [-3.81, 0.0, 1.905], [-3.81, -6.735, 3.81], [-7.62, -6.735, 3.81], [-7.62, -1.347, 3.81], [-3.81, -1.347, 3.81], [-1.905, -2.694, 3.81], [-5.715, -2.694, 3.81], [-9.525, -8.082, 3.81], [-5.715, -8.082, 3.81], [-1.898, -4.04, 5.716], [-5.723, -4.038, 5.719], [-9.524, -9.426, 5.721], [-5.716, -9.431, 5.717], [0.002, -0.005, 5.731], [-3.812, 0.006, 5.705], [-7.618, -5.404, 5.726], [-3.812, -5.378, 5.698], [-3.813, -6.751, 7.58], [-3.816, -1.351, 7.608], [-7.62, -6.738, 7.662], [-7.615, -1.327, 7.672], [-1.897, -2.662, 7.596], [-5.711, -8.093, 7.626], [-5.723, -2.702, 7.635], [-9.532, -8.092, 7.636], [-3.844, -5.367, 9.434], [-3.812, 0.024, 9.456], [-7.588, -5.276, 9.483], [-1.938, -4.04, 9.483], [-5.714, -9.458, 9.543], [-9.53, -9.462, 9.552], [-5.681, -3.999, 9.558], [-7.625, -0.059, 9.65], [-3.808, -6.817, 11.239], [-5.553, -2.636, 11.323], [-9.458, -8.136, 11.432], [-5.772, -8.148, 11.433], [-7.613, -6.537, 11.484], [-2.102, -2.93, 11.457], [-3.784, -1.148, 11.493], [-7.633, -1.518, 11.545], [-5.051, -0.263, 13.423], [-2.531, -0.253, 13.427], [-7.601, -4.612, 13.448], [-7.609, -0.247, 13.474], [-3.788, -2.473, 13.464], [-5.064, -4.561, 13.483], [-3.788, -6.724, 13.497], [-7.601, -8.909, 13.49], [-2.502, -4.555, 13.499], [-6.318, -6.759, 13.535], [-8.883, -6.763, 13.539], [-6.343, -2.445, 13.593], [-1.22, -2.444, 13.626], [-10.132, -8.942, 13.643], [-5.07, -8.933, 13.645], [-3.789, -0.979, 15.543], [-6.328, -5.281, 15.552], [-3.787, -5.282, 15.556], [-6.32, -0.951, 15.559], [-1.26, -0.948, 15.571], [-8.864, -5.284, 15.564], [-5.047, -3.124, 15.564], [-10.144, -7.415, 15.586], [-5.055, -7.416, 15.592], [-6.349, -9.611, 15.599], [-8.849, -9.614, 15.596], [-2.529, -3.118, 15.588], [-7.597, -7.451, 15.604], [-3.79, -9.608, 15.631], [-7.59, -3.144, 15.619], [-8.874, -3.828, 17.647], [-3.792, -3.826, 17.636], [-2.519, -5.974, 17.657], [-6.318, -3.828, 17.65], [-5.06, -5.972, 17.66], [-3.79, -8.129, 17.655], [-7.595, -5.978, 17.645], [-6.324, -8.137, 17.651], [-5.065, -10.292, 17.68], [-8.874, -8.138, 17.643], [-7.6, -10.301, 17.663], [-2.521, -1.666, 17.646], [-10.132, -10.294, 17.675], [-5.059, -1.668, 17.635], [-7.598, -1.661, 17.638], [-2.523, -4.52, 19.719], [-5.056, -4.517, 19.735], [-3.791, -6.673, 19.737], [-7.596, -4.523, 19.716], [-6.326, -6.676, 19.731], [-5.058, -8.824, 19.731], [-8.868, -6.68, 19.721], [-7.599, -8.827, 19.712], [-2.521, -0.218, 19.74], [-10.139, -8.824, 19.723], [-5.057, -0.217, 19.741], [-3.794, -2.362, 19.715], [-7.598, -0.216, 19.738], [-6.327, -2.36, 19.716], [-1.248, -2.365, 19.711], [-3.787, -5.214, 21.812], [-6.326, -5.216, 21.806], [-5.057, -7.373, 21.832], [-8.872, -5.222, 21.78], [-7.592, -7.372, 21.805], [-6.334, -9.524, 21.772], [-10.145, -7.367, 21.817], [-8.868, -9.518, 21.775], [-3.788, -0.91, 21.83], [-3.782, -9.521, 21.779], [-6.33, -0.909, 21.828], [-5.059, -3.052, 21.799], [-1.248, -0.921, 21.815], [-7.591, -3.063, 21.772], [-2.529, -3.06, 21.771]]}, "structure_relaxed_in_r2scan": {"lattice_angstrom": [[-7.62, 0.0, 0.0], [-3.81, -10.776, 0.0], [-1.184, -2.13, 39.471]], "species": ["Cu", "Cu", "Cu", "Cu", "Cu", "Cu", "Cu", "Cu", "Cu", "Cu", "Cu", "Cu", "Cu", "Cu", "Cu", "Cu", "Cu", "Cu", "Cu", "Cu", "Cu", "Cu", "Cu", "Cu", "Cu", "Cu", "Cu", "Cu", "Cu", "Cu", "S", "S", "Zn", "Zn", "S", "Zn", "Cu", "S", "S", "Zn", "S", "S", "S", "Zn", "Zn", "Zn", "Zn", "Zn", "Zn", "Zn", "S", "S", "S", "S", "S", "S", "S", "S", "Zn", "Zn", "Zn", "Zn", "S", "S", "S", "S", "Zn", "Zn", "Zn", "Zn", "S", "S", "S", "S", "Zn", "Zn", "Zn", "Zn", "S", "S", "S", "S", "Zn", "Zn", "Zn", "Zn", "S", "S", "S", "S", "Zn", "Zn", "Zn", "Zn", "S", "S", "S", "S", "Zn", "Zn", "Zn", "Zn", "S", "S", "S", "S", "Zn", "Zn", "Zn", "Zn", "S", "S", "S", "S", "Zn", "Zn", "Zn", "Zn", "Zn", "Zn", "Zn", "S", "S", "S", "S", "Zn", "S", "Cu", "Zn", "Zn", "S", "Zn", "S", "S", "Cu", "Cu", "Cu", "Cu", "Cu", "Cu", "Cu", "Cu", "Cu", "Cu", "Cu", "Cu", "Cu", "Cu", "Cu", "Cu", "Cu", "Cu", "Cu", "Cu", "Cu", "Cu", "Cu", "Cu", "Cu", "Cu", "Cu", "Cu", "Cu", "Cu", "Cu", "Cu", "Cu", "Cu", "Cu", "Cu", "Cu", "Cu", "Cu", "Cu", "Cu", "Cu", "Cu", "Cu", "Cu", "Cu", "Cu", "Cu", "Cu", "Cu", "Cu", "Cu", "Cu", "Cu", "Cu", "Cu", "Cu", "Cu", "Cu", "Cu", "Cu", "Cu", "Cu", "Cu", "Cu", "Cu", "Cu", "Cu", "Cu", "Cu", "Cu", "Cu", "Cu", "Cu", "Cu"], "cartesian_positions_angstrom": [[-3.847, -8.009, -15.639], [-7.658, -1.55, -15.644], [-6.405, -8.006, -15.621], [-8.897, -7.997, -15.61], [-6.395, -3.719, -15.62], [-7.653, -5.863, -15.586], [-3.841, -3.702, -15.585], [-2.588, -1.535, -15.584], [-8.916, -3.708, -15.585], [-5.098, -1.533, -15.594], [-5.114, -10.212, -15.579], [-10.2, -10.211, -15.579], [-5.113, -5.875, -15.556], [-7.655, -10.174, -15.564], [-2.573, -5.873, -15.548], [-5.116, -8.727, -13.662], [-10.176, -8.712, -13.665], [-6.397, -2.231, -13.644], [-1.282, -2.227, -13.607], [-5.127, -4.357, -13.53], [-7.637, -4.386, -13.523], [-3.831, -2.272, -13.499], [-6.369, -6.542, -13.513], [-2.549, -4.356, -13.515], [-8.916, -6.53, -13.497], [-3.833, -6.507, -13.487], [-7.643, -8.701, -13.489], [-7.637, -0.047, -13.442], [-2.576, -0.05, -13.409], [-5.102, -0.04, -13.413], [-7.641, -1.399, -11.557], [-3.853, -1.078, -11.497], [-5.574, -2.824, -11.47], [-9.444, -8.175, -11.426], [-7.631, -6.58, -11.42], [-5.813, -8.152, -11.419], [-2.087, -2.567, -11.34], [-3.815, -6.86, -11.253], [-1.944, -3.972, -9.587], [-7.623, -0.031, -9.615], [-5.684, -4.012, -9.517], [-5.717, -9.451, -9.509], [-9.529, -9.452, -9.502], [-7.652, -5.258, -9.501], [-3.78, -5.366, -9.496], [-3.811, 0.032, -9.43], [-1.903, -2.705, -7.647], [-5.711, -8.06, -7.627], [-9.531, -8.062, -7.62], [-5.721, -2.668, -7.611], [-7.628, -1.338, -7.657], [-7.623, -6.71, -7.65], [-3.81, -6.722, -7.592], [-3.806, -1.354, -7.59], [-9.526, -9.424, -5.718], [-5.714, -9.42, -5.72], [-5.722, -4.036, -5.717], [-1.9, -4.033, -5.721], [-7.623, -5.392, -5.721], [-3.808, -5.371, -5.702], [-3.808, 0.015, -5.703], [-0.003, -0.002, -5.733], [-7.62, -6.735, -3.81], [-3.81, -6.735, -3.81], [-3.81, -1.347, -3.81], [-7.62, -1.347, -3.81], [-5.715, -2.694, -3.81], [-1.905, -2.694, -3.81], [-5.715, -8.082, -3.81], [-9.525, -8.082, -3.81], [-5.715, -4.041, -1.905], [-1.905, -4.041, -1.905], [-5.715, -9.429, -1.905], [-9.525, -9.429, -1.905], [-3.81, 0.0, -1.905], [0.0, 0.0, -1.905], [-3.81, -5.388, -1.905], [-7.62, -5.388, -1.905], [-3.81, -1.347, 0.0], [-7.62, -1.347, 0.0], [-3.81, -6.735, 0.0], [-7.62, -6.735, 0.0], [-5.715, -8.082, 0.0], [-9.525, -8.082, 0.0], [-1.905, -2.694, 0.0], [-5.715, -2.694, 0.0], [-5.715, -9.429, 1.905], [-9.525, -9.429, 1.905], [-1.905, -4.041, 1.905], [-5.715, -4.041, 1.905], [-3.81, -5.388, 1.905], [-7.62, -5.388, 1.905], [0.0, 0.0, 1.905], [-3.81, 0.0, 1.905], [-3.81, -6.735, 3.81], [-7.62, -6.735, 3.81], [-7.62, -1.347, 3.81], [-3.81, -1.347, 3.81], [-1.905, -2.694, 3.81], [-5.715, -2.694, 3.81], [-9.525, -8.082, 3.81], [-5.715, -8.082, 3.81], [-1.9, -4.042, 5.712], [-5.723, -4.041, 5.716], [-9.526, -9.427, 5.718], [-5.717, -9.432, 5.713], [0.001, -0.003, 5.73], [-3.814, 0.008, 5.706], [-7.62, -5.402, 5.728], [-3.813, -5.377, 5.702], [-3.815, -6.754, 7.574], [-3.818, -1.357, 7.596], [-7.621, -6.739, 7.652], [-7.616, -1.336, 7.652], [-1.899, -2.665, 7.598], [-5.714, -8.093, 7.627], [-5.725, -2.705, 7.633], [-9.532, -8.089, 7.638], [-3.846, -5.376, 9.446], [-3.814, 0.008, 9.458], [-7.59, -5.289, 9.496], [-1.937, -4.05, 9.472], [-5.718, -9.468, 9.524], [-9.53, -9.471, 9.532], [-5.686, -4.001, 9.551], [-7.627, -0.061, 9.638], [-3.807, -6.838, 11.223], [-5.566, -2.588, 11.299], [-9.462, -8.153, 11.427], [-5.77, -8.163, 11.428], [-7.617, -6.566, 11.468], [-2.077, -2.928, 11.451], [-3.773, -1.171, 11.491], [-7.637, -1.508, 11.514], [-5.068, -0.294, 13.421], [-2.542, -0.273, 13.424], [-7.62, -4.641, 13.463], [-7.626, -0.27, 13.442], [-3.805, -2.508, 13.46], [-5.084, -4.596, 13.509], [-3.802, -6.745, 13.494], [-7.617, -8.935, 13.481], [-2.519, -4.588, 13.494], [-6.333, -6.777, 13.527], [-8.902, -6.786, 13.542], [-6.358, -2.484, 13.589], [-1.241, -2.483, 13.635], [-10.146, -8.972, 13.628], [-5.083, -8.953, 13.634], [-3.798, -1.0, 15.528], [-6.346, -5.311, 15.555], [-3.792, -5.309, 15.56], [-6.336, -0.975, 15.552], [-1.266, -0.975, 15.563], [-8.878, -5.313, 15.57], [-5.058, -3.148, 15.573], [-10.155, -7.444, 15.59], [-5.064, -7.442, 15.59], [-6.365, -9.637, 15.591], [-8.856, -9.638, 15.589], [-2.543, -3.144, 15.598], [-7.608, -7.47, 15.601], [-3.799, -9.634, 15.616], [-7.601, -3.168, 15.623], [-8.874, -3.836, 17.657], [-3.792, -3.838, 17.648], [-2.522, -5.98, 17.663], [-6.319, -3.839, 17.658], [-5.062, -5.979, 17.65], [-3.791, -8.141, 17.652], [-7.596, -5.986, 17.655], [-6.32, -8.144, 17.653], [-5.068, -10.297, 17.665], [-8.875, -8.146, 17.65], [-7.599, -10.309, 17.668], [-2.52, -1.674, 17.646], [-10.134, -10.3, 17.67], [-5.058, -1.676, 17.634], [-7.6, -1.672, 17.64], [-2.519, -4.51, 19.723], [-5.048, -4.51, 19.74], [-3.79, -6.663, 19.732], [-7.593, -4.51, 19.72], [-6.317, -6.669, 19.73], [-5.048, -8.821, 19.741], [-8.864, -6.668, 19.726], [-7.594, -8.821, 19.716], [-2.513, -0.209, 19.734], [-10.137, -8.819, 19.73], [-5.056, -0.208, 19.743], [-3.786, -2.353, 19.72], [-7.596, -0.204, 19.73], [-6.321, -2.354, 19.72], [-1.244, -2.357, 19.72], [-3.772, -5.185, 21.815], [-6.314, -5.181, 21.8], [-5.045, -7.342, 21.835], [-8.862, -5.185, 21.78], [-7.579, -7.344, 21.806], [-6.319, -9.497, 21.783], [-10.132, -7.338, 21.818], [-8.854, -9.487, 21.781], [-3.775, -0.879, 21.818], [-3.766, -9.496, 21.802], [-6.322, -0.871, 21.823], [-5.045, -3.023, 21.797], [-1.238, -0.882, 21.813], [-7.578, -3.031, 21.784], [-2.511, -3.031, 21.784]]}}, {"contact_face": "(111)", "contact_strains_percent": [3.8, -2.6], "area_angstrom2": 61.6, "formula": "Cu79S42Zn40", "electron_barrier_eV": 1.49, "hole_barrier_eV": 1.87, "interface_energy_J_per_m2": 1.22, "k_mesh": [4, 4, 1], "largest_force_eV_per_angstrom": 0.042, "relaxation_settled": true, "thickest_mixed_layer_angstrom": 0.3, "contact_atoms": 79, "contact_atoms_over_3.6_angstrom_from_the_semiconductors": 56, "structure_from_the_learned_potential": {"lattice_angstrom": [[3.81, 5.388, 0.0], [-7.62, 5.388, 0.0], [2.35, 2.299, 41.188]], "species": ["Cu", "Cu", "Cu", "Cu", "Cu", "Cu", "Cu", "Cu", "Cu", "Cu", "Cu", "Cu", "Cu", "Cu", "Cu", "Cu", "Cu", "Cu", "Cu", "Cu", "Cu", "Cu", "S", "S", "Zn", "Zn", "S", "Cu", "S", "S", "S", "Zn", "Zn", "Zn", "Zn", "Zn", "Zn", "S", "S", "S", "S", "S", "S", "Zn", "Zn", "Zn", "S", "S", "S", "Zn", "Zn", "Zn", "S", "S", "S", "Zn", "Zn", "Zn", "S", "S", "S", "Zn", "Zn", "Zn", "S", "S", "S", "Zn", "Zn", "Zn", "S", "S", "S", "Zn", "Zn", "Zn", "S", "S", "S", "Zn", "Zn", "Zn", "S", "S", "S", "Zn", "Zn", "Zn", "Zn", "Zn", "S", "S", "Zn", "S", "S", "S", "Zn", "Zn", "Zn", "S", "Zn", "Cu", "S", "S", "Zn", "S", "Cu", "Cu", "Cu", "Cu", "Cu", "Cu", "Cu", "Cu", "Cu", "Cu", "Cu", "Cu", "Cu", "Cu", "Cu", "Cu", "Cu", "Cu", "Cu", "Cu", "Cu", "Cu", "Cu", "Cu", "Cu", "Cu", "Cu", "Cu", "Cu", "Cu", "Cu", "Cu", "Cu", "Cu", "Cu", "Cu", "Cu", "Cu", "Cu", "Cu", "Cu", "Cu", "Cu", "Cu", "Cu", "Cu", "Cu", "Cu", "Cu", "Cu", "Cu", "Cu", "Cu", "Cu", "Cu"], "cartesian_positions_angstrom": [[0.295, 2.676, -15.594], [-3.181, 6.583, -15.553], [-2.145, 2.217, -15.548], [-4.905, 8.579, -15.556], [3.388, 5.623, -15.542], [0.966, 5.132, -15.542], [-1.463, 4.664, -15.536], [-5.61, 6.069, -15.524], [-2.485, 9.06, -15.524], [-3.879, 4.134, -15.514], [-0.728, 7.057, -15.494], [-1.051, 3.234, -13.59], [-2.117, 7.597, -13.569], [-4.552, 7.146, -13.555], [1.367, 3.748, -13.547], [2.05, 6.242, -13.509], [0.69, 1.3, -13.5], [-3.848, 9.671, -13.505], [-2.836, 5.226, -13.461], [-3.504, 2.695, -13.436], [-5.236, 4.694, -13.393], [-0.375, 5.672, -13.382], [-0.02, 4.112, -11.523], [-3.71, 4.193, -11.501], [-1.923, 2.487, -11.451], [-5.727, 7.904, -11.443], [-3.849, 9.342, -11.3], [-1.81, 8.393, -11.246], [-1.871, 6.805, -9.606], [-5.744, 6.697, -9.504], [1.896, 6.723, -9.5], [-0.04, 5.428, -9.523], [-3.754, 5.48, -9.496], [-3.834, 10.758, -9.47], [-1.89, 8.072, -7.652], [-5.723, 8.084, -7.611], [-1.913, 2.72, -7.605], [-0.002, 4.048, -7.65], [-3.806, 4.068, -7.645], [-3.812, 9.408, -7.592], [-1.898, 6.743, -5.728], [-5.719, 6.733, -5.714], [-1.908, 1.352, -5.72], [-3.804, 5.394, -5.714], [-7.622, 5.389, -5.704], [-0.002, 5.386, -5.72], [-3.81, 4.041, -3.81], [-3.81, 9.429, -3.81], [0.0, 4.041, -3.81], [-1.905, 8.082, -3.81], [-5.715, 8.082, -3.81], [-1.905, 2.694, -3.81], [-1.905, 6.735, -1.905], [-5.715, 6.735, -1.905], [-1.905, 1.347, -1.905], [-3.81, 5.388, -1.905], [-3.81, 10.776, -1.905], [0.0, 5.388, -1.905], [-3.81, 4.041, 0.0], [-3.81, 9.429, 0.0], [0.0, 4.041, 0.0], [-1.905, 8.082, 0.0], [-5.715, 8.082, 0.0], [-1.905, 2.694, 0.0], [-1.905, 6.735, 1.905], [-5.715, 6.735, 1.905], [-1.905, 1.347, 1.905], [-3.81, 5.388, 1.905], [-7.62, 5.388, 1.905], [0.0, 5.388, 1.905], [-3.81, 4.041, 3.81], [-3.81, 9.429, 3.81], [0.0, 4.041, 3.81], [-1.905, 8.082, 3.81], [-5.715, 8.082, 3.81], [-1.905, 2.694, 3.81], [-1.906, 6.737, 5.721], [-5.707, 6.732, 5.712], [-1.91, 1.348, 5.718], [-3.805, 5.38, 5.728], [-7.62, 5.397, 5.706], [-0.002, 5.389, 5.71], [0.001, 4.023, 7.601], [-3.803, 9.446, 7.616], [-3.813, 4.046, 7.653], [-5.697, 8.087, 7.606], [-1.906, 8.084, 7.626], [-1.917, 2.69, 7.628], [-0.018, 5.383, 9.482], [-3.798, 10.83, 9.492], [-1.907, 6.728, 9.535], [-5.68, 6.747, 9.526], [-3.796, 5.344, 9.604], [1.881, 6.735, 9.548], [-3.735, 9.439, 11.369], [-0.051, 3.99, 11.36], [-5.685, 8.187, 11.332], [-1.844, 8.091, 11.412], [-1.97, 2.663, 11.486], [-3.814, 4.077, 11.576], [-0.067, 5.234, 13.26], [-3.971, 5.562, 13.284], [-1.904, 6.744, 13.356], [1.956, 6.547, 13.328], [-3.574, 10.553, 13.346], [-5.796, 7.091, 13.394], [0.403, 2.709, 15.274], [-4.805, 8.573, 15.231], [-2.04, 2.208, 15.351], [-0.684, 7.135, 15.352], [-2.423, 9.071, 15.33], [-3.085, 6.591, 15.395], [-1.329, 4.608, 15.403], [-5.504, 6.029, 15.4], [-3.768, 4.143, 15.41], [1.069, 5.136, 15.437], [-0.345, 0.195, 15.595], [-0.948, 3.211, 17.386], [-3.388, 2.727, 17.398], [-4.432, 7.145, 17.401], [1.479, 3.718, 17.394], [-3.734, 9.538, 17.453], [-2.01, 7.64, 17.427], [0.762, 1.301, 17.455], [-0.293, 5.706, 17.432], [-2.706, 5.194, 17.433], [-5.137, 4.703, 17.426], [2.118, 6.193, 17.501], [2.533, 4.762, 19.489], [-5.777, 7.714, 19.475], [-6.48, 5.256, 19.482], [0.782, 6.739, 19.51], [0.109, 4.282, 19.451], [-0.589, 1.84, 19.503], [-0.928, 8.692, 19.466], [-1.632, 6.237, 19.491], [-2.312, 3.786, 19.457], [-3.353, 8.183, 19.496], [-4.055, 5.748, 19.485], [1.177, 5.328, 21.533], [0.486, 2.888, 21.531], [-0.208, 0.425, 21.541], [-0.56, 7.296, 21.546], [-1.243, 4.837, 21.534], [-1.94, 2.399, 21.542], [-2.278, 9.243, 21.538], [-2.976, 6.787, 21.553], [-3.664, 4.35, 21.532], [-4.707, 8.754, 21.543], [-5.404, 6.306, 21.533], [-0.176, 5.897, 23.589], [-0.862, 3.444, 23.603], [2.244, 6.387, 23.582], [-1.906, 7.838, 23.605], [-2.592, 5.383, 23.621], [-3.284, 2.958, 23.591], [-3.621, 9.79, 23.598], [-4.333, 7.353, 23.59], [-5.014, 4.908, 23.598], [1.556, 3.929, 23.59], [0.859, 1.482, 23.575]]}, "structure_relaxed_in_r2scan": {"lattice_angstrom": [[3.81, 5.388, 0.0], [-7.62, 5.388, 0.0], [2.394, 2.305, 41.19]], "species": ["Cu", "Cu", "Cu", "Cu", "Cu", "Cu", "Cu", "Cu", "Cu", "Cu", "Cu", "Cu", "Cu", "Cu", "Cu", "Cu", "Cu", "Cu", "Cu", "Cu", "Cu", "Cu", "S", "S", "Zn", "Zn", "S", "Cu", "S", "S", "S", "Zn", "Zn", "Zn", "Zn", "Zn", "Zn", "S", "S", "S", "S", "S", "S", "Zn", "Zn", "Zn", "S", "S", "S", "Zn", "Zn", "Zn", "S", "S", "S", "Zn", "Zn", "Zn", "S", "S", "S", "Zn", "Zn", "Zn", "S", "S", "S", "Zn", "Zn", "Zn", "S", "S", "S", "Zn", "Zn", "Zn", "S", "S", "S", "Zn", "Zn", "Zn", "S", "S", "S", "Zn", "Zn", "Zn", "Zn", "Zn", "S", "S", "Zn", "S", "S", "S", "Zn", "Zn", "Zn", "S", "Zn", "Cu", "S", "S", "Zn", "S", "Cu", "Cu", "Cu", "Cu", "Cu", "Cu", "Cu", "Cu", "Cu", "Cu", "Cu", "Cu", "Cu", "Cu", "Cu", "Cu", "Cu", "Cu", "Cu", "Cu", "Cu", "Cu", "Cu", "Cu", "Cu", "Cu", "Cu", "Cu", "Cu", "Cu", "Cu", "Cu", "Cu", "Cu", "Cu", "Cu", "Cu", "Cu", "Cu", "Cu", "Cu", "Cu", "Cu", "Cu", "Cu", "Cu", "Cu", "Cu", "Cu", "Cu", "Cu", "Cu", "Cu", "Cu", "Cu"], "cartesian_positions_angstrom": [[0.288, 2.682, -15.594], [-3.181, 6.575, -15.546], [-2.148, 2.206, -15.543], [-4.909, 8.573, -15.552], [3.392, 5.619, -15.533], [0.967, 5.118, -15.537], [-1.466, 4.654, -15.531], [-5.604, 6.07, -15.519], [-2.492, 9.068, -15.524], [-3.88, 4.13, -15.501], [-0.733, 7.054, -15.509], [-1.045, 3.222, -13.58], [-2.095, 7.608, -13.578], [-4.527, 7.159, -13.543], [1.382, 3.759, -13.536], [2.074, 6.238, -13.5], [0.717, 1.308, -13.488], [-3.83, 9.672, -13.486], [-2.812, 5.23, -13.451], [-3.491, 2.678, -13.441], [-5.214, 4.7, -13.376], [-0.359, 5.667, -13.385], [-0.023, 4.118, -11.525], [-3.721, 4.191, -11.502], [-1.925, 2.46, -11.466], [-5.746, 7.862, -11.452], [-3.881, 9.32, -11.284], [-1.826, 8.405, -11.244], [-1.877, 6.806, -9.595], [-5.755, 6.692, -9.48], [1.894, 6.726, -9.488], [-0.041, 5.422, -9.541], [-3.764, 5.478, -9.508], [-3.841, 10.747, -9.476], [-1.892, 8.072, -7.65], [-5.728, 8.085, -7.607], [-1.914, 2.724, -7.605], [-0.004, 4.051, -7.643], [-3.809, 4.066, -7.64], [-3.815, 9.404, -7.583], [-1.901, 6.741, -5.722], [-5.72, 6.73, -5.707], [-1.907, 1.351, -5.717], [-3.807, 5.392, -5.718], [-7.624, 5.388, -5.707], [-0.004, 5.388, -5.722], [-3.81, 4.041, -3.81], [-3.81, 9.429, -3.81], [0.0, 4.041, -3.81], [-1.905, 8.082, -3.81], [-5.715, 8.082, -3.81], [-1.905, 2.694, -3.81], [-1.905, 6.735, -1.905], [-5.715, 6.735, -1.905], [-1.905, 1.347, -1.905], [-3.81, 5.388, -1.905], [-3.81, 10.776, -1.905], [0.0, 5.388, -1.905], [-3.81, 4.041, 0.0], [-3.81, 9.429, 0.0], [0.0, 4.041, 0.0], [-1.905, 8.082, 0.0], [-5.715, 8.082, 0.0], [-1.905, 2.694, 0.0], [-1.905, 6.735, 1.905], [-5.715, 6.735, 1.905], [-1.905, 1.347, 1.905], [-3.81, 5.388, 1.905], [-7.62, 5.388, 1.905], [0.0, 5.388, 1.905], [-3.81, 4.041, 3.81], [-3.81, 9.429, 3.81], [0.0, 4.041, 3.81], [-1.905, 8.082, 3.81], [-5.715, 8.082, 3.81], [-1.905, 2.694, 3.81], [-1.906, 6.742, 5.721], [-5.708, 6.739, 5.714], [-1.908, 1.355, 5.719], [-3.807, 5.383, 5.728], [-7.62, 5.4, 5.705], [-0.002, 5.393, 5.711], [0.002, 4.036, 7.605], [-3.803, 9.456, 7.613], [-3.812, 4.054, 7.65], [-5.697, 8.096, 7.61], [-1.907, 8.092, 7.629], [-1.915, 2.7, 7.631], [-0.015, 5.403, 9.49], [-3.799, 10.85, 9.49], [-1.906, 6.744, 9.533], [-5.683, 6.763, 9.526], [-3.796, 5.365, 9.6], [1.885, 6.751, 9.543], [-3.743, 9.461, 11.351], [-0.052, 4.029, 11.369], [-5.694, 8.202, 11.346], [-1.846, 8.118, 11.412], [-1.962, 2.683, 11.494], [-3.81, 4.101, 11.557], [-0.084, 5.265, 13.295], [-3.989, 5.544, 13.3], [-1.931, 6.793, 13.347], [1.954, 6.574, 13.312], [-3.581, 10.554, 13.349], [-5.791, 7.115, 13.401], [0.384, 2.684, 15.276], [-4.822, 8.555, 15.256], [-2.051, 2.193, 15.337], [-0.69, 7.11, 15.339], [-2.437, 9.052, 15.304], [-3.1, 6.562, 15.387], [-1.352, 4.582, 15.403], [-5.521, 6.006, 15.387], [-3.79, 4.12, 15.409], [1.036, 5.1, 15.462], [-0.365, 0.168, 15.587], [-0.957, 3.199, 17.397], [-3.394, 2.712, 17.398], [-4.444, 7.127, 17.4], [1.473, 3.696, 17.42], [-3.743, 9.518, 17.446], [-2.023, 7.627, 17.415], [0.752, 1.292, 17.449], [-0.311, 5.699, 17.445], [-2.723, 5.186, 17.431], [-5.147, 4.683, 17.426], [2.11, 6.18, 17.487], [2.539, 4.761, 19.486], [-5.773, 7.701, 19.49], [-6.476, 5.251, 19.476], [0.792, 6.732, 19.513], [0.112, 4.277, 19.469], [-0.59, 1.836, 19.499], [-0.923, 8.686, 19.465], [-1.631, 6.232, 19.492], [-2.315, 3.786, 19.448], [-3.35, 8.184, 19.5], [-4.056, 5.742, 19.481], [1.186, 5.322, 21.544], [0.493, 2.879, 21.536], [-0.2, 0.425, 21.544], [-0.552, 7.286, 21.544], [-1.238, 4.832, 21.543], [-1.933, 2.406, 21.535], [-2.267, 9.237, 21.544], [-2.97, 6.787, 21.55], [-3.659, 4.346, 21.534], [-4.703, 8.753, 21.544], [-5.396, 6.291, 21.541], [-0.164, 5.887, 23.595], [-0.846, 3.435, 23.614], [2.259, 6.391, 23.575], [-1.889, 7.828, 23.612], [-2.582, 5.379, 23.621], [-3.272, 2.949, 23.593], [-3.605, 9.787, 23.598], [-4.323, 7.351, 23.589], [-4.996, 4.899, 23.612], [1.571, 3.923, 23.599], [0.88, 1.476, 23.584]]}}], "notes_on_the_results": {"notes": ["in cells 1 and 2 the two interfaces together are rich in the semiconductor's anions, as the search could choose among a face's endings and add atoms; a real contact with fewer to draw on could have another barrier", "the search could add or remove atoms at the chemical potentials given, as if from a reservoir, and the interface energy includes what that gained; had the two crystals been their only source, with pure elements left over, the same cells would give 1.69 J/m², or less if those elements reacted in turn", "the calculated gap is 0.2 to 0.4 eV narrower than the measured one"]}, "run_times": ["structure search with the learned potential PET-MAD, 8 runs (91 to 209 atoms): 473 to 1,197 s each on 16 vCPUs (AMD EPYC).", "r²SCAN relaxation in our DFT code, 4 runs (91 to 209 atoms): 339 to 933 s each on 16 vCPUs (AMD EPYC, Intel Xeon).", "r²SCAN single point in our DFT code (183 atoms): 763 s on 60 vCPUs (AMD EPYC).", "r²SCAN single point in our DFT code, 2 runs (91 to 161 atoms): 126 to 346 s each on 16 vCPUs (AMD EPYC).", "r²SCAN single point in our DFT code (209 atoms): 387 s on 60 vCPUs (AMD EPYC)."]}